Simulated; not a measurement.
{"formula": "MgPtSb", "space_group": "F-43m", "property": "optical response and colour of a metal", "method": {"name": "r²SCAN", "program": "dft", "known_error": "In our tests on 21 metals, its reflectance near 633 nm missed the measured one by 4 percentage points in the median, but by 19 to 28 in copper, TiN and AuAl₂, and in an earlier test by 38 in VN."}, "notes": ["The spectrum is that of independent particles, without local fields or spin–orbit coupling. The free electrons' damping isn't calculated, but taken as 0.1 eV. The transitions between bands are smeared by 0.1 eV, and their lifetimes, which would smooth peaks and dips, are left out.", "A reflectance is a flat surface's at normal incidence, and the colour is that of its mirror reflection in daylight. They and ε are means over polarisations. The film is free-standing and has that mean ε, and the sunlight is AM1.5G. The sphere is far smaller than the wavelength, and a value for a range is a mean over photon energy. The dip is the lowest clear local minimum from 390 to 750 nm, and its place is only rough.", "The lowest plasmon is taken as the first energy at which ε₁ rises through zero with an ε₂ under 2, or under 5 if that zero is sharp. The strongest peak of energy loss can lie far higher."], "values": {"unscreened_plasma_energy_of_free_electrons_eV": 6.26, "lowest_plasmon_eV": 2.15, "interband_onset_eV": null, "width_of_clear_window_above_plasmon_eV": 0.0, "reflectance_percent": {"450 nm": 27, "550 nm": 15, "633 nm": 54, "650 nm": 60}, "permittivity_at_633_nm": {"ε1": -2.9, "ε2": 2.8}, "dip_in_reflectance": {"wavelength_nm": 540, "reflectance_percent": 14}, "interband_ε2": {"0.5 eV": 4.0, "0.75 eV": 6.7, "1 eV": 19, "1.25 eV": 7.2, "1.5 eV": 4.2, "2 eV": 2.2, "3 eV": 7.3, "5 eV": 9.0}, "plasmonic_quality_−ε1/ε2_at_633_nm": 1.0, "colour_CIELAB": {"L*": 55, "a*": 36, "b*": -4, "C*": 36}, "sunlight_absorbed_by_an_opaque_piece_percent": 40, "daylight_through_a_10_nm_film_percent": 73, "absorption_of_a_small_sphere_in_water_um2_per_um3": {"400 to 700 nm": 26, "700 to 1350 nm": 7.5}, "mean_interband_ε2_from_800_to_2500_nm": 9.5}, "structure": {"cell": {"a": 6.293}, "sites": [["Mg", "4a", 0, 0, 0], ["Pt", "4c", 0.25, 0.25, 0.25], ["Sb", "4b", 0.5, 0.5, 0.5]], "relaxed_in": "r²SCAN", "starting_structure": "a calculated one from the Materials Project"}, "ground_state": {"method": "r²SCAN", "program": "dft", "energy_above_hull_meV_per_atom": 0, "magnetic_order": "none"}, "notes_on_the_results": {"notes": ["With the transitions between bands, the lowest plasmon lies at 2.15 eV, where the mean ε₁ rises through zero and ε₂, with the free electrons' part, is 2.6. With such a loss a zero counts only if its width is under a fifth of its energy, and this one's is 0.38 eV.", "Up to 8 eV, the mean ε₂ of the transitions between bands has local peaks of 24 at 0.9 eV, 12 at 4.6 eV and 8.2 at 7.4 eV. It is already over 1 at 0.3 eV, the lowest energy that is looked at, so no onset is given. It is over 1 at the plasmon, so no clear window, in which it would stay under 1, opens there.", "Between 0.5 and 5 eV, a small sphere of it in water absorbs with its most prominent peak at 1.94 eV, where its cross-section for each volume is 72 μm² per μm³ and ε is −3.2 + 2.9i. The sphere's plasmon needs ε₁ near −3.5 and a small ε₂."]}, "run_times": {"this_property": ["r²SCAN single point with independent-particle optics (3 atoms, 1,024 k-points, 24 empty bands): 38 s on 4 vCPUs (Intel Xeon)."]}}